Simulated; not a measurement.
{"formula": "Sc2TiZn", "space_group": "P4/mmm", "property": "relaxed structure and formation energy", "method": {"name": "r²SCAN", "program": "dft", "known_error": "On alloys and other crystals with few anions or none in our tests, it missed measured formation enthalpies by 0.05 eV per atom and volumes by 1.5% on average. Its competing phases and elements may have used any of our builds. Put on one zero, their energies agreed within 0.13 meV per atom in nine of ten, but about one magnetic run in fifty ended in another state."}, "notes": ["A learned potential took the relaxation's first steps, and DFT finished it. No distortion of lower symmetry was looked for, except any that an order of spins or orbitals brings, so the crystal may be unstable against one.", "The hull is built from a list of measured and predicted phases of these elements, in the same method. Most of those were relaxed by a learned potential and then loosely by DFT, which in a few left the potential's cell as it was.", "In our tests the cohesive energies of 22 transition metals missed by 0.4 eV per atom on average, and a compound carries its elements' errors in proportion.", "The states at the Fermi level are averaged over about 0.1 eV.", "The formation energy is relative to hcp Sc (ferromagnetic in r²SCAN, unlike the real metal; the moments lower that metal by about 40 meV per Sc atom), ω-Ti (lower in r²SCAN than its usual form) and hcp Zn.", "Our list of phases has no other structure of this formula, so none was compared.", "r²SCAN can give a metal moments that are too large, or that the real one lacks, and can choose the wrong order."], "values": {"formation_energy_eV_per_atom": -0.153, "energy_above_hull_meV_per_atom": 68, "cohesive_energy_eV_per_atom": 3.71, "band_gap_eV": 0.0, "states_at_fermi_level_per_eV_per_atom": 0.58, "unenhanced_sommerfeld_coefficient_mJ_per_K2_per_mol_of_atoms": 1.37, "density_g_per_cm3": 4.23, "volume_Å3_per_atom": 19.92, "magnetic_order": "antiferromagnetic", "kind_of_order_is_decided_in_this_method": true, "net_moment_μB_per_formula_unit": 0.0, "dimensions_of_bonding": 3, "is_polar": false, "nearest_neighbours_Å": {"Sc–Zn": 2.91, "Sc–Ti": 3.07}, "neighbours": {"Sc": "4 Zn at 2.91 Å, 4 Ti at 3.07 Å and 5 Sc (4 at 3.19 and 1 at 3.67 Å)", "Ti": "8 Sc at 3.07 Å and 4 Ti at 3.19 Å [cuboctahedron]", "Zn": "8 Sc at 2.91 Å and 4 Zn at 3.19 Å [cuboctahedron]"}, "shortest_distances_of_other_pairs_Å": {"Ti–Zn": 3.91}, "lowest_mixture_of_other_formulas": [{"formula": "Sc2Zn", "space_group": "Pnma", "share_of_atoms": 0.75, "formation_energy_eV_per_atom": -0.295, "structure_is_from": "OQMD"}, {"formula": "Ti", "share_of_atoms": 0.25}], "energy_above_that_mixture_meV_per_atom": 68}, "structure": {"cell": {"a": 3.191, "c": 7.827}, "sites": [["Sc", "2g", 0, 0, 0.2654], ["Ti", "1c", 0.5, 0.5, 0], ["Zn", "1d", 0.5, 0.5, 0.5]], "relaxed_in": "r²SCAN", "before_relaxation": {"source": "a calculated one from the Alexandria database", "space_group": "P4/mmm", "cell": {"a": 3.156, "c": 7.912}, "sites": [["Sc", "2g", 0, 0, 0.2612], ["Ti", "1c", 0.5, 0.5, 0], ["Zn", "1d", 0.5, 0.5, 0.5]]}}, "run_times": {"relaxation_and_ground_state": ["The learned potential PET-MAD, first guess at the structure, which DFT may not use (4 atoms): 12 s on 4 vCPUs (AMD EPYC).", "r²SCAN single point, 15 runs: from 6 s (4 atoms, 384 k-points, light settings) to 31 s (8 atoms, 576 k-points, spin-polarised) on 4 vCPUs (Intel Xeon), summing to 3.1 min.", "r²SCAN relaxation, 2 runs (4 atoms, 486 k-points, 6 steps): 11 s each on 4 vCPUs (Intel Xeon).", "r²SCAN relaxation, 2 runs (5 steps): 10 s (4 atoms, 2,700 k-points) and 16 s (8 atoms, 294 k-points, spin-polarised) on 16 vCPUs.", "r²SCAN single point with band energies (8 atoms, 576 k-points, bands at 148 k-points, spin-polarised): 11 s on 16 vCPUs (AMD EPYC).", "Together these used 24 vCPU-minutes."]}}